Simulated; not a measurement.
{"formula": "Mg2BN2Br", "space_group": "C2/c", "property": "phonon spectrum", "method": {"name": "harmonic phonons by finite displacements in r²SCAN", "program": "The DFT code for the forces and phonopy 4.13 for the interpolation, with our own scripts for the force constants and sums", "known_error": "In our tests of r²SCAN on insulators without moments, the highest optical frequency at Γ, without any longitudinal shift, was typically 1.3% from the measured one (91 crystals) and the entropy at 298 K 1.2% (62), with nine in ten within about 6 and 4%, but one soft polar mode was 30% too low."}, "notes": ["The force constants are from frozen waves at 6 distinct wavevectors, on a superlattice that is at least 11 Å across.", "The LO–TO splitting is from Born charges and ε∞ found by perturbation theory with r²SCAN.", "The optical frequencies at Γ are without the shift of the longitudinal modes.", "The sums over the modes are given whether or not the crystal survives to each temperature, and leave out anharmonicity and thermal expansion.", "An instability between the calculated wavevectors could be missed, as could a weak one to a uniform strain.", "The Debye temperature is that of a Debye spectrum with the same mean frequency, and can lie far from the usual one, which rests on the sound waves.", "The dispersion's lines are in the reciprocal axes of the conventional cell, and run from Γ up to the wave that doubles the primitive cell. A point with * is interpolated, which is least sure for the lowest branches, and can make a real mode imaginary. At ζ = 0 the longitudinal modes have their shift for that direction.", "Wavevectors q are in the reciprocal axes of the conventional cell.", "The remaining notes are on the crystal's structure and ground state.", "The gap in r²SCAN is typically 20 to 30% too narrow, by our tests."], "structure": {"cell": {"a": 9.143, "b": 6.618, "c": 6.49, "beta": 109.36}, "sites": [["Mg", "8f", 0.2421, 0.1029, 0.1637], ["B", "4e", 0, 0.8869, 0.25], ["N", "8f", 0.1549, 0.1126, 0.822], ["Br", "4e", 0, 0.3693, 0.25]], "relaxed_in": "r²SCAN", "starting_structure": "a calculated one from the Materials Project"}, "values": {"has_imaginary_modes": false, "highest_frequency_cm-1": 1831, "optical_frequencies_at_gamma_cm-1": [67, 72, 93, 106, 130, 148, 149, 153, 164, 172, 226, 235, 267, 286, 292, 380, 384, 384, 433, 443, 456, 460, 476, 491, 499, 629, 629, 636, 650, 1080, 1086, 1751, 1758], "highest_longitudinal_frequency_at_gamma_cm-1": 1831, "frequencies_at_zone_boundary_cm-1": {"q = (1/2, 1/2, 0)": [46, 84, 100, 107, 109, 114, 125, 145, 148, 156, 157, 178, 209, 221, 238, 266, 289, 352, 356, 377, 386, 409, 423, 437, 479, 487, 496, 528, 631, 639, 649, 659, 1082, 1085, 1755, 1797], "q = (1, 0, 0)": [47, 71, 74, 93, 95, 102, 108, 138, 146, 170, 181, 219, 242, 270, 286, 295, 335, 338, 348, 357, 369, 396, 407, 423, 475, 504, 509, 519, 626, 635, 636, 644, 1086, 1100, 1741, 1809], "q = (1/2, 1/2, 1/2)": [62, 68, 88, 109, 115, 118, 128, 143, 144, 159, 181, 186, 198, 206, 237, 287, 291, 328, 360, 375, 380, 406, 417, 446, 472, 491, 503, 522, 630, 644, 655, 658, 1082, 1085, 1752, 1788], "q = (0, 0, 1/2)": [65, 65, 69, 69, 93, 93, 133, 133, 154, 154, 161, 161, 182, 182, 225, 225, 289, 289, 384, 384, 427, 427, 446, 446, 476, 476, 501, 501, 632, 632, 660, 660, 1083, 1083, 1760, 1760], "q = (1, 0, 1/2)": [69, 69, 84, 84, 105, 105, 159, 159, 166, 166, 215, 215, 219, 219, 258, 258, 328, 328, 357, 357, 387, 387, 431, 431, 490, 490, 519, 519, 623, 623, 646, 646, 1089, 1089, 1777, 1777]}, "dispersion_cm-1": {"(ζ, 0, 0)": {"ζ = 0": [0, 0, 0, 67, 72, 93, 106, 130, 148, 149, 164, 172, 188, 235, 248, 267, 285, 292, 380, 384, 402, 433, 447, 456, 476, 491, 499, 524, 629, 629, 636, 650, 1080, 1086, 1758, 1832], "ζ = 1/2*": [41, 58, 74, 87, 91, 110, 112, 140, 141, 164, 171, 189, 226, 243, 272, 273, 289, 317, 367, 378, 389, 407, 439, 456, 469, 480, 507, 520, 627, 633, 638, 650, 1079, 1093, 1750, 1822], "ζ = 1": [47, 71, 74, 93, 95, 102, 108, 138, 146, 170, 181, 219, 242, 270, 286, 295, 335, 338, 348, 357, 369, 396, 407, 423, 475, 504, 509, 519, 626, 635, 636, 644, 1086, 1100, 1741, 1809]}, "(0, ζ, 0)": {"ζ = 0": [0, 0, 0, 67, 72, 93, 106, 130, 149, 153, 157, 172, 198, 226, 235, 267, 285, 296, 380, 384, 384, 443, 450, 456, 460, 481, 491, 499, 629, 636, 650, 700, 1080, 1086, 1751, 1758], "ζ = 1/2*": [36, 51, 80, 106, 107, 114, 118, 150, 151, 154, 182, 195, 206, 216, 230, 252, 280, 357, 362, 372, 398, 400, 416, 439, 485, 493, 503, 505, 632, 635, 647, 675, 1086, 1090, 1745, 1790], "ζ = 1": [47, 71, 74, 93, 95, 102, 108, 138, 146, 170, 181, 219, 242, 270, 286, 295, 335, 338, 348, 357, 369, 396, 407, 423, 475, 504, 509, 519, 626, 635, 636, 644, 1086, 1100, 1741, 1809]}, "(0, 0, ζ)": {"ζ = 0": [0, 0, 0, 72, 83, 93, 106, 130, 148, 149, 153, 164, 172, 227, 235, 267, 285, 292, 380, 384, 416, 433, 452, 456, 475, 476, 491, 499, 629, 636, 650, 674, 1080, 1086, 1758, 1762], "ζ = 1/4*": [38, 44, 56, 73, 93, 100, 113, 133, 143, 151, 152, 157, 174, 213, 223, 265, 280, 289, 383, 384, 422, 431, 446, 451, 473, 485, 491, 502, 630, 635, 653, 670, 1081, 1085, 1758, 1761], "ζ = 1/2": [65, 65, 69, 69, 93, 93, 133, 133, 154, 154, 161, 161, 182, 182, 225, 225, 289, 289, 384, 384, 427, 427, 446, 446, 476, 476, 501, 501, 632, 632, 660, 660, 1083, 1083, 1760, 1760]}}, "density_of_states": {"bin_width_cm-1": 100, "percent_of_modes": [11, 22, 13, 12, 14, 5, 11, 0, 0, 0, 6, 0, 0, 0, 0, 0, 0, 5, 1]}, "mean_frequency_cm-1": 436, "mean_frequency_by_element_cm-1": {"Mg": 275, "B": 778, "N": 592, "Br": 100}, "debye_temperature_of_the_mean_frequency_K": 836, "widest_gap_cm-1": 641, "branch_groups": [{"branches": 28, "range_cm-1": [0, 528], "kinetic_energy_percent": {"Mg": 42, "N": 26, "Br": 21, "B": 10}}, {"branches": 4, "range_cm-1": [622, 700], "kinetic_energy_percent": {"N": 55, "B": 41}}, {"branches": 2, "range_cm-1": [1078, 1100], "kinetic_energy_percent": {"N": 99}}, {"branches": 2, "range_cm-1": [1741, 1831], "kinetic_energy_percent": {"B": 72, "N": 28}}], "zero_point_energy_meV_per_atom": 81.0, "vibrational_free_energy_meV_per_atom": {"50 K": 81, "100 K": 79, "200 K": 68, "298 K": 50, "600 K": -38, "1000 K": -209}, "vibrational_entropy_J_per_K_mol_atoms": {"50 K": 1.9, "100 K": 6.1, "200 K": 14.1, "298 K": 20.7, "600 K": 34.8, "1000 K": 46.5}, "isochoric_heat_capacity_J_per_K_mol_atoms": {"50 K": 3.8, "100 K": 8.5, "200 K": 14.7, "298 K": 18.1, "600 K": 22.0, "1000 K": 23.6}, "isochoric_specific_heat_at_298_K_J_per_g_K": 0.648, "mean_on_site_force_constant_N_per_m": {"Mg": 137, "B": 599, "N": 413, "Br": 56}, "rms_displacement_along_one_axis_at_298_K_Å": {"Mg": 0.103, "B": 0.088, "N": 0.088, "Br": 0.12}, "rms_displacement_along_one_axis_at_0_K_Å": {"Mg": 0.058, "B": 0.059, "N": 0.057, "Br": 0.05}, "rms_displacement_by_axis_at_298_K_Å": {"Mg": {"a": 0.116, "b": 0.096, "c": 0.098}, "B": {"a": 0.081, "b": 0.089, "c": 0.094}, "N": {"a": 0.082, "b": 0.088, "c": 0.096}, "Br": {"a": 0.102, "b": 0.099, "c": 0.145}}}, "ground_state": {"method": "r²SCAN", "program": "dft", "energy_above_hull_meV_per_atom": 6, "magnetic_order": "none"}, "notes_on_the_results": {"notes": ["The zone's boundary is listed only where a wave doubles the cell. The softest mode there has 99% of its kinetic energy on Br, and moves the atoms mostly along c. Br moves furthest."]}, "run_times": {"this_property": ["r²SCAN single point, 85 runs: from 10 s (12 atoms, 4×4×4 k-mesh) to 26 s (24 atoms, 32 k-points) on 4 vCPUs (AMD EPYC), summing to 27 min.", "r²SCAN DFPT permittivity and Born charges with their ground state (12 atoms, 48 k-points, further k-points of its own for the field's response): 14 s on 16 vCPUs (AMD EPYC).", "phonopy, phonon spectrum and thermal properties from given force constants (12 atoms): 3 s on 4 vCPUs (AMD EPYC).", "phonopy, phonon density of states from given force constants (12 atoms): 2 s on 4 vCPUs (AMD EPYC).", "phonopy, phonon dispersion from given force constants (12 atoms): 1 s on 4 vCPUs (AMD EPYC).", "Together these used 1.9 vCPU-hours."]}}